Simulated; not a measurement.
{"formula": "RbCl", "space_group": "Fm-3m", "property": "the optical frequencies, with the atoms that move in each", "method": {"name": "lattice dynamics at Γ, starting from the crystal as relaxed in rVV10", "program": "VASP 6.6.1", "run_in": "rVV10", "as_run": ["VASP calculated the vibrations at Γ from displacements in rVV10, for the relaxed crystal."], "in_general": "The harmonic frequencies at the zone centre of the primitive cell are calculated in the ground state's own method and magnetic order, for a metal or an insulator. They leave out the longitudinal shift, anharmonicity and the rest of the zone, so they can't show that a crystal is stable. Against 15 or more crystals' measurements, r²SCAN's and HSE06's highest frequency was typically 2 or 3% off, more if soft. Our DFT code gives the force constants, or VASP the forces on displaced atoms, from which our own scripts take them. The scripts impose the crystal's symmetry and the acoustic sum rule, and find the modes."}, "notes": ["VASP calculated the vibrations at Γ from displacements in rVV10, for the relaxed crystal."], "values": {"lowest_optical_vibration_at_Γ_in_cm⁻¹": 128, "highest_vibration_at_Γ_without_the_longitudinal_shift_in_cm⁻¹": 128}, "structure": {"cell": {"a": 6.549}, "sites": [["Rb", "4a", 0, 0, 0], ["Cl", "4b", 0.5, 0.5, 0.5]], "relaxed_in": "rVV10", "starting_structure": "a measured one from the Crystallography Open Database"}, "notes_on_the_results": {"notes": ["Optical vibrations at Γ in cm⁻¹: 128 (×3). Its kinetic energy is 71% Cl and 29% Rb. In a polar crystal these are the transverse frequencies.", "Each element's frequency in cm⁻¹, if one of its atoms moved in every primitive cell, all in step, with the other atoms held, as a root mean square over sites and directions: Rb 69 and Cl 107. The root mean square of all the frequencies at Γ, with the three acoustic ones as zero, is 90 cm⁻¹."]}, "run_times": {"this_calculation": ["VASP, rVV10 forces in one displaced cell for Γ phonons, 2 runs (2 atoms, 5×5×5 k-mesh): 31 to 32 s each on 16 vCPUs."]}}